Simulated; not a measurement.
{"formula": "C30H28Co2N6O10", "space_group": "P-1", "property": "effective masses", "method": {"name": "r²SCAN+rVV10 without spin–orbit coupling or phonons, as the bare bands' conductivity masses, averaged over each edge's carriers at 300 K", "program": "The DFT code and BoltzTraP2 26.3.1"}, "notes": ["A carrier's mass is the harmonic mean over directions.", "The distance to the next band is the least at one k-point, among the states within 0.1 eV of the edge.", "The moments are held in their order, which a real crystal may have lost at 300 K. Another order, even of nearly the same energy, can halve or double a heavy mass.", "Values are capped at 50 mₑ. A heavier mass is only rough, and the interpolation's noise can make it far too light.", "Coordinates of k are in the reciprocal axes of the conventional cell.", "The remaining notes are on the crystal's structure and ground state.", "Without a U, the gap in r²SCAN+rVV10 of a compound with moments on an open d shell can be several times too narrow.", "r²SCAN+rVV10 can choose the wrong magnetic order, or give one to a crystal that really has none."], "caution": "Some of these results are doubtful; see the notes after them.", "structure": {"cell": {"a": 6.49, "b": 10.105, "c": 12.09, "alpha": 108.7, "beta": 102.52, "gamma": 100.74}, "sites": [["N", "2i", 0.1379, 0.4656, 0.3458], ["N", "2i", 0.1712, 0.745, 0.0346], ["N", "2i", 0.3257, 0.6424, 0.5219], ["H", "2i", -0.0223, 0.168, 0.7819], ["H", "2i", 0.0794, 0.6762, 0.0634], ["H", "2i", 0.0969, 0.295, 0.4139], ["H", "2i", 0.1292, 0.8406, 0.0572], ["H", "2i", 0.2453, 0.6835, 0.3565], ["H", "2i", 0.2008, 0.9746, 0.5946], ["H", "2i", 0.2314, 0.2049, 0.1317], ["H", "2i", 0.2431, 0.1517, 0.4951], ["H", "2i", 0.3355, 0.5184, 0.6365], ["H", "2i", 0.3547, 0.8155, 0.6806], ["H", "2i", 0.3982, 0.3537, 0.147], ["H", "2i", 0.3628, 0.5559, 0.0957], ["H", "2i", 0.3951, 0.2182, 0.3377], ["H", "2i", 0.482, 0.986, 0.0912], ["Co", "2i", 0.032, 0.6428, 0.8368], ["C", "2i", 0.0762, 0.9422, 0.8348], ["C", "2i", 0.1527, 0.1857, 0.8175], ["C", "2i", 0.1667, 0.4089, 0.4351], ["C", "2i", 0.2081, 0.4411, 0.8347], ["C", "2i", 0.2358, 0.607, 0.4011], ["C", "2i", 0.2317, 0.077, 0.8433], ["C", "2i", 0.2838, 0.5174, 0.5452], ["C", "2i", 0.2985, 0.3183, 0.8405], ["C", "2i", 0.3315, 0.9848, 0.5525], ["C", "2i", 0.3552, 0.0845, 0.4962], ["C", "2i", 0.3967, 0.7695, 0.09], ["C", "2i", 0.446, 0.7879, 0.6143], ["C", "2i", 0.4567, 0.0987, 0.888], ["C", "2i", 0.4762, 0.8992, 0.5571], ["C", "2i", 0.4759, 0.6598, 0.1153], ["O", "2i", 0.0169, 0.4361, 0.8465], ["O", "2i", 0.1108, 0.0524, 0.1547], ["O", "2i", 0.1502, 0.8318, 0.8209], ["O", "2i", 0.2441, 0.2976, 0.119], ["O", "2i", 0.3161, 0.5521, 0.8241]], "relaxed_in": "r²SCAN+rVV10", "starting_structure": "a measured one from the Crystallography Open Database"}, "values": {"electron_mass_mₑ": "over 50", "electron_masses_by_direction_mₑ": {"along b": 48, "at 11° from a": "over 50", "normal to the ab plane": "over 50"}, "electron_mass_within_layers_mₑ": "over 50", "electron_density_of_states_mass_mₑ": 18, "effective_density_of_conduction_states_at_300_K_per_cm3": 2e+21, "conduction_bottom_at": "Γ", "distance_to_the_next_conduction_band_of_its_spin_eV": 0.39, "hole_mass_mₑ": "over 50", "hole_masses_by_direction_mₑ": {"at 12° from [1−10]": "over 50", "at 14° from [110]": "over 50", "at 2° from the normal to the ab plane": "over 50"}, "hole_mass_within_layers_mₑ": "over 50", "hole_density_of_states_mass_mₑ": 19, "effective_density_of_valence_states_at_300_K_per_cm3": 2.1e+21, "valence_top_at": "zone-boundary point k = (0, 0, 0.5)", "distance_to_the_next_valence_band_of_its_spin_eV": 0.05}, "ground_state": {"method": "r²SCAN+rVV10", "program": "dft", "energy_above_hull_meV_per_atom": 167, "magnetic_order": "antiferromagnetic", "kind_of_order_is_decided_in_this_method": false}, "notes_on_the_results": {"notes": ["The conduction band comes within 0.02 eV of its bottom at the zone-boundary point k = (0, 0, 0.5) too.", "Electrons, whose edge lies at Γ: 48.5 mₑ along b, 2900 at 11° from a and 10000 normal to the ab plane, with a harmonic mean of 140. Within the layers the mass runs from 48.5 mₑ along b to 5000 at 32° from the normal to the bc plane, with a harmonic mean of 96, or 49.2 with the heavier counted as 50. Their band comes within 0.02 eV of that edge at the zone-boundary point k = (0, 0, 0.5), where the gap counts as direct. Their density-of-states mass, with all bands and valleys, is 18.2 mₑ. At the edge's own wavevector, the next band of its spin lies 0.50 eV higher. Among the states within 0.1 eV of the edge, that vertical distance falls to about 0.39 eV.", "Holes, whose edge lies at the zone-boundary point k = (0, 0, 0.5): 250 mₑ at 12° from [1−10], 380 at 14° from [110] and 2400 at 2° from the normal to the ab plane, with a harmonic mean of 420. Within the layers the mass runs from 280 mₑ at 16° from b to 670 at 25° from [111], with a harmonic mean of 390. Their density-of-states mass, with all bands and valleys, is 19.3 mₑ. At the edge's own wavevector, the next band of its spin lies 0.09 eV lower. Among the states within 0.1 eV of the edge, that vertical distance falls to about 0.05 eV.", "HSE06 puts the conduction bottom at zone-boundary point k = (0, 0.5, −0.5), so the electrons' masses may differ from these.", "HSE06 puts the valence top at zone-boundary point k = (0, 0.5, −0.5), so the holes' masses may differ from these.", "The gap of these bands, 1.86 eV, is well under HSE06's, 3.66, but HSE06 can overstate the gaps of such compounds, so either may be the nearer.", "The remaining notes are on the crystal's structure and ground state.", "The magnetic order is undecided, since the lowest states are too close to rank with confidence."], "on_the_method": {"known_error": "We have no test on magnets or on bands as narrow as its electrons' and holes', whose masses depend strongly on the functional, and whose real carriers often hop as small polarons."}}, "run_times": {"this_property": ["r²SCAN+rVV10 single point with band energies, 4 runs (76 atoms, 72 k-points, spin-polarised): from 2.3 min (bands at 32 k-points) to 11 min (bands at 320 k-points) on 16 vCPUs (AMD EPYC), summing to 28 min.", "BoltzTraP2, band interpolation and Boltzmann transport (76 atoms, 10 bands, 43 irreducible k-points): 4 s on 4 vCPUs (AMD EPYC).", "Together these used 7.4 vCPU-hours."]}}